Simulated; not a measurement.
{"formula": "Ti2Nb3Mo2", "space_group": "C2/m", "property": "Bader charges", "method": {"name": "r²SCAN, with Bader's analysis of the density", "program": "our DFT code", "known_error": "In our tests on over 100 crystals, our DFT code's and VASP's mean charges of an element differed by 0.01 e in the median, and by about 0.3 e at most, in perchlorates, where our DFT code's match a calculation with all the electrons."}, "notes": ["Sites are numbered by element in the order of the structure's list, and are given only where an element's atoms differ by 0.05 e or more.", "A Bader charge is not an oxidation state: in a salt it's usually smaller, and in an alloy it also counts how the atoms share the space.", "Our own script averages the atoms' charges, and gives any maximum of the density on a bond between two like atoms of a non-metal or metalloid to those atoms.", "Electrons between the atoms, as in an electride, count as an atom's unless the density has a maximum there."], "structure": {"cell": {"a": 10.118, "b": 3.237, "c": 7.352, "beta": 100.44}, "sites": [["Ti", "4i", 0.4194, 0, 0.2908], ["Nb", "2a", 0, 0, 0], ["Nb", "4i", 0.1472, 0, 0.4146], ["Mo", "4i", 0.286, 0, 0.8663]], "relaxed_in": "r²SCAN", "starting_structure": "a calculated one from the Alexandria database"}, "values": {"mean_charges_e": {"Ti": 0.95, "Nb": -0.1, "Mo": -0.8}, "charges_of_unlike_sites_e": {"Nb1": 0.17, "Nb2": -0.24}, "mean_basin_volumes_Å3": {"Ti": 11.7, "Nb": 18.6, "Mo": 19.6}}, "ground_state": {"method": "r²SCAN", "program": "our DFT code", "energy_above_hull_meV_per_atom": 46, "magnetic_order": "none"}, "run_times": {"this_property": ["Our DFT code, r²SCAN single point with Bader charges (7 atoms, 768 k-points): 11 s on 16 vCPUs (AMD EPYC)."]}}